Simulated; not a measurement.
{"formula": "C4H16ClN8NpO6", "space_group": "C2/c", "property": "Mössbauer parameters", "of": {"nucleus": "237Np"}, "method": {"name": "r²SCAN+rVV10", "program": "dft", "known_error": "In our tests its isomer shifts missed 6 measured ones by 6 mm/s on average, of a range of 92."}, "notes": ["The parameters are for atoms at rest. They are calculated with harder PAW data than usual. Velocities are for the γ ray of 59.54 keV. The coupling is eQVzz, for the ground level's tabulated quadrupole moment Q of +3886 mb (Stone, IAEA, INDC(NDS)-0833, 2021).", "The isomer shift is against NpAl₂, from the density at the nucleus by a straight line that is fitted to the measured shifts of 6 sites. So few sites, of which only one is in a metal, make the known error itself unsure. The one of Np(VI) was missed by 16 mm/s when it was left out of the fit. We haven't compared this nucleus's calculated couplings with measured ones.", "Spin–orbit coupling is left out, which can move the gradients at and beside Np. In our tests it moved some heavy elements' by next to nothing, and Bi's in Bi₂Se₃ by over half.", "The gradients are those of the magnetic state, whose order, uneven filling of the orbitals or slight distortion can give a site a gradient or an asymmetry that the structure's symmetry forbids.", "The remaining notes are on the crystal's structure and ground state.", "A partly filled 5f shell has several states in r²SCAN, and a calculation can end in one that is up to 0.1 eV per atom above the lowest, with another gap and another ranking of the magnetic orders.", "The ground state's moments on neptunium are the spins alone, without the orbital moments that spin–orbit coupling brings. The real moments on neptunium, and their order, may be quite different, or they may vanish.", "r²SCAN puts the filled 5f levels of neptunium too high and the empty ones too low, so the real gap may be much wider than r²SCAN's.", "With spin–orbit coupling a gap in r²SCAN+rVV10 is usually too narrow, so it needn't be nearer the real one than the gap without.", "r²SCAN+rVV10 can choose the wrong magnetic order, or give one to a crystal that really has none."], "caution": "The crystal's structure or ground state is in some doubt; see the notes after the results.", "values": {"sites": {"Np": {"isomer_shift_mm_per_s": -20, "quadrupole_coupling_mm_per_s": null}}}, "structure": {"cell": {"a": 10.144, "b": 12.137, "c": 11.448, "beta": 101.53}, "sites": [["Np", "4e", 0, 0.216, 0.25], ["C", "8f", 0.0762, 0.3397, 0.9964], ["C", "8f", 0.1209, 0.0353, 0.6718], ["O", "8f", 0.0567, 0.0537, 0.1452], ["O", "8f", 0.1096, 0.2744, 0.0837], ["O", "8f", 0.1641, 0.2149, 0.3512], ["N", "8f", 0.0512, 0.3725, 0.5405], ["N", "8f", 0.1337, 0.1068, 0.586], ["N", "8f", 0.1701, 0.3792, 0.9396], ["N", "8f", 0.1772, 0.0597, 0.7851], ["H", "8f", 0.0747, 0.4271, 0.6082], ["H", "8f", 0.0752, 0.0942, 0.5044], ["H", "8f", 0.1205, 0.3521, 0.4922], ["H", "8f", 0.1401, 0.4294, 0.8684], ["H", "8f", 0.1743, 0.0023, 0.848], ["H", "8f", 0.1827, 0.1794, 0.6052], ["H", "8f", 0.2399, 0.1247, 0.8063], ["H", "8f", 0.2575, 0.337, 0.9453], ["Cl", "4e", 0, 0.4513, 0.25]], "relaxed_in": "r²SCAN+rVV10", "starting_structure": "a measured one from the Crystallography Open Database"}, "ground_state": {"method": "r²SCAN+rVV10", "program": "dft", "energy_above_hull_meV_per_atom": 26, "magnetic_order": "ferromagnetic", "kind_of_order_is_decided_in_this_method": false}, "notes_on_the_results": {"notes": ["At Np the calculation gives a quadrupole coupling eQVzz of +133.70 mm/s, from Vzz = +68.3 towards a neighbouring O and η = 0.13, with Vzz in 10²¹ V/m².", "No quadrupole coupling is given as a value, since the f shell may be partly filled, and this calculation can't be relied on for which of its orbitals are filled.", "No hyperfine field is given, since at Np it usually comes mostly from the 5f electrons' orbital moment, which needs spin–orbit coupling.", "The remaining notes are on the crystal's structure and ground state.", "Its volume ends 5% smaller than in the measured structure from which it began. The calculation leaves out thermal and zero-point expansion.", "The magnetic order is undecided, since the lowest states are too close to rank with confidence.", "The magnetic order is in doubt, since the runs that ranked the orders may have filled the orbitals differently."]}, "run_times": {"this_property": ["r²SCAN+rVV10 single point with electric field gradients (72 atoms, 63 k-points, spin-polarised, 800 eV cutoff): 7.3 min on 16 vCPUs (Intel Xeon)."]}}